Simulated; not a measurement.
{"formula": "Ba2Ir3Sn5", "space_group": "Ibam", "property": "Mössbauer parameters", "of": {"nucleus": "193Ir"}, "method": {"name": "r²SCAN", "program": "dft", "known_error": "These runs use's own PAW data, which differ from the ground state's."}, "notes": ["Spin–orbit coupling is left out, which can move the gradients at and beside Ir and Sn. In our tests it moved some heavy elements' by next to nothing, and Bi's in Bi₂Se₃ by over half."], "values": {"sites": {"Ir1": {"isomer_shift_mm_per_s": -1.06, "quadrupole_splitting_mm_per_s": -2.26, "Vzz_1e21_V_per_m2": -14.7, "asymmetry": 0.01, "Vzz_axis": "along a"}, "Ir2": {"isomer_shift_mm_per_s": -0.13, "quadrupole_splitting_mm_per_s": -1.41, "Vzz_1e21_V_per_m2": -8.79, "asymmetry": 0.51, "Vzz_axis": "at 30° to its shortest bond (to Sn)"}}, "mean_isomer_shift_mm_per_s": -0.44}, "structure": {"cell": {"a": 11.171, "b": 13.365, "c": 6.528}, "sites": [["Ba", "8j", 0.2344, 0.3622, 0], ["Ir", "4a", 0, 0, 0.25], ["Ir", "8j", 0.1092, 0.6345, 0], ["Sn", "4b", 0.5, 0, 0.25], ["Sn", "8g", 0, 0.2343, 0.25], ["Sn", "8j", 0.157, 0.094, 0]], "relaxed_in": "r²SCAN", "starting_structure": "a calculated one from the Alexandria database"}, "ground_state": {"method": "r²SCAN", "program": "dft", "energy_above_hull_meV_per_atom": 45, "magnetic_order": "none"}, "notes_on_the_results": {"notes": ["The parameters are for atoms at rest. Velocities are for the γ ray of 73 keV. The splitting has the sign of eQVzz, for the ground level's tabulated quadrupole moment Q of +751 mb (Stone, IAEA, INDC(NDS)-0833, 2021). A site's number counts its element's sites in the structure's order.", "By Löwdin's projections in the DFT code, Ir1's d orbitals hold 8.17 electrons, and dxy + dx²−y² − (dxz + dyz)/2 − dz² is −0.07, with z along the axis of Vzz; Ir2's d orbitals hold 8.24 electrons, and dxy + dx²−y² − (dxz + dyz)/2 − dz² is +0.03, with z along the axis of Vzz. These counts move charge from anions to cations, so they compare only between sites with like neighbours, and to about 0.03 electron. A positive imbalance makes Vzz more positive, but uneven p orbitals, which aren't counted, often outweigh it.", "The isomer shift is against Ir metal, from the density at the nucleus by a straight line that is fitted to the measured shifts of 7 sites. So few sites make the known error itself unsure, and five of them are complex ions, which we calculated in salts of our own choice."]}, "run_times": {"this_property": ["r²SCAN single point with electric field gradients (20 atoms, 432 k-points): 41 s on 16 vCPUs (Intel Xeon).", "r²SCAN single point with electric field gradients on a coarser k-mesh as a check (20 atoms, 256 k-points): 7.6 min on 4 vCPUs (Intel Xeon).", "r²SCAN single point (20 atoms, 256 k-points): 38 s on 16 vCPUs (AMD EPYC).", "Together these used 51 vCPU-minutes."]}}